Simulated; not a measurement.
{"formula": "Sc3Rh4Ga8", "space_group": "Fm-3m", "property": "orbital make-up of the electronic states", "method": {"name": "r²SCAN, with Löwdin's projections of the states", "program": "our DFT code", "known_error": "In our tests on 61 crystals, our DFT code and VASP agreed within 0.05 eV on a centre and 1 point on a share nine times in ten, but another choice of orbitals often changes a share by 10 to 60% of itself, and typically moves a centre by 0.1 eV, or by 0.3 for an early metal's d and 0.7 for a metal's p."}, "notes": ["Our DFT code projects the states on free atoms' orbitals, made orthogonal by Löwdin's method, and our own script averages over energy, so counts and shares are approximate.", "A shell's centre is the mean energy of the middle 80% of its filled states, over all its element's atoms, and its marks are the means around their 10% and 90% points. Its count includes its share of the bonds, so a formally empty shell has one too.", "Energies are from the Fermi level, and states are counted down to −12 eV, or −17 for Sc 3d, Ga 4s and Ga 4p. A shell may have gaps between its marks, so its centre is a mean and needn't be a level. Weight in a distant band can pull a mark far out, and the centre too.", "Densities of states are of both spins, and are converged to about 5%, except beside narrow peaks and in dips. Those at the Fermi level are averaged over about 0.1 eV, so beside a steep edge they take in its tail.", "The rest of the states lies in shells that aren't named, such as most elements' outer s, or in no orbital, as between the atoms. Most metals' empty p shells aren't projected on, so their neighbours' counts and shares take in part of that weight.", "The d shell of Sc is wide enough to take in part of the neighbours' states, so its weight in the filled states and at the Fermi level can be too high."], "structure": {"cell": {"a": 12.345}, "sites": [["Sc", "24e", 0.2265, 0, 0], ["Rh", "4a", 0, 0, 0], ["Rh", "4b", 0.5, 0.5, 0.5], ["Rh", "24d", 0, 0.25, 0.25], ["Ga", "32f", 0.1473, 0.1473, 0.1473], ["Ga", "32f", 0.373, 0.373, 0.373]], "relaxed_in": "r²SCAN", "starting_structure": "a calculated one from the Alexandria database"}, "values": {"filled_shells": {"Sc 3d": {"electrons_per_atom": 2.0, "centre_eV": -2.3, "lower_mark_eV": -6.3, "upper_mark_eV": -0.3}, "Rh 4d": {"electrons_per_atom": 8.3, "centre_eV": -2.77, "lower_mark_eV": -4.8, "upper_mark_eV": -1.2}, "Ga 4s": {"electrons_per_atom": 1.1, "centre_eV": -7.06, "lower_mark_eV": -9.5, "upper_mark_eV": -2.7}, "Ga 4p": {"electrons_per_atom": 2.1, "centre_eV": -3.59, "lower_mark_eV": -7.8, "upper_mark_eV": -0.8}}, "states_at_the_fermi_level_per_eV_per_atom": 0.37, "mean_states_per_eV_per_atom_in_ranges_from_the_fermi_level": {"−1.5 to 0 eV": 0.53, "−0.3 to 0 eV": 0.35, "0 to 0.3 eV": 0.33, "0 to 1.5 eV": 0.39}, "shares_at_the_fermi_level_percent": {"Sc 3d": 34, "Ga 4p": 29, "Rh 4d": 24, "Ga 4s": 8, "the rest": 5}, "states_at_the_fermi_level_per_eV_per_atom_of_its_element": {"Sc 3d": 0.62, "Rh 4d": 0.34, "Ga 4s": 0.056, "Ga 4p": 0.2}}, "ground_state": {"method": "r²SCAN", "program": "our DFT code", "energy_above_hull_meV_per_atom": 36, "magnetic_order": "none"}, "notes_on_the_results": {"notes": ["Within 1.5 eV of the Fermi level the density of states, per eV and atom and averaged over about 0.1 eV, is highest (0.73) at −1.35 eV. Within 1.5 eV of the Fermi level it is lowest (0.20) at +1.15 eV."]}, "run_times": {"this_property": ["Our DFT code, r²SCAN single point with density of states (30 atoms, 5×5×5 k-mesh, 9×9×9 k-mesh for the density of states): 63 s on 16 vCPUs (Intel Xeon)."]}}